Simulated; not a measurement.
{"formula": "BaMgRhIn3", "space_group": "Pmma", "property": "vacancy", "of": {"defect": "Rh vacancy", "charge": 0}, "method": {"name": "r²SCAN supercell, relaxed in a fixed cell", "program": "dft", "known_error": "In 25 pure metals the vacancy's energy was 0.3 eV from the measured one on average and up to 1.1 eV off; no alloy or metallic compound was checked, and of magnetic compounds only two oxides, whose O vacancies were 0.3 and 0.9 eV too high."}, "notes": ["It is in a supercell of 48 atoms that repeats every 11.8 Å.", "In the compound the chemical potential of Rh is at most its element's, and wherever it is lower, the vacancy costs less by as much."], "structure": {"cell": {"a": 8.594, "b": 4.379, "c": 8.027}, "sites": [["Ba", "2e", 0.25, 0, 0.4048], ["Mg", "2a", 0, 0, 0], ["Rh", "2e", 0.25, 0, 0.8183], ["In", "2f", 0.25, 0.5, 0.0538], ["In", "4j", 0.0656, 0.5, 0.7224]], "relaxed_in": "r²SCAN", "starting_structure": "a calculated one, made by putting other elements into a structure from the Materials Project or the Crystallography Open Database and relaxing it with the learned potential PET-OMat"}, "values": {"formation_energy_with_its_atom_put_in_its_element_eV": 1.59, "the_same_with_no_atom_moved_eV": 1.72, "element_as": "fcc Rh (space group Fm-3m)", "change_of_net_moment_muB": 0.0}, "ground_state": {"method": "r²SCAN", "program": "dft", "energy_above_hull_meV_per_atom": 42, "magnetic_order": "none"}, "notes_on_the_results": {"notes": ["Relaxing moves the nearest atoms: 2 Mg by 0.16 Å inwards; 6 In by 0.07 Å outwards on average.", "A learned potential (PET-OMat) gave DFT its first guess, and found no other low minimum by pushing the atoms around this vacancy."]}, "run_times": {"this_property": ["The learned potential PET-OMat, relaxations of a supercell with a vacancy (47 atoms, 1 defect position): 29 s on 16 vCPUs (AMD EPYC).", "r²SCAN relaxation in a fixed cell, 2 runs (16 k-points): 47 s (47 atoms, 5 steps) and 50 s (48 atoms, 4 steps) on 16 vCPUs (Intel Xeon).", "r²SCAN single point, 5 runs: from 12 s (12 atoms, 500 k-points) to 4.1 min (47 atoms, 5×5×5 k-mesh) on 16 vCPUs (Intel Xeon), summing to 7.0 min.", "r²SCAN single point (12 atoms, 64 k-points): 12 s on 4 vCPUs (Intel Xeon).", "Together these used 2.4 vCPU-hours.", "Its runs, timed or not, include those on the perfect crystal, but not any shared ones behind its element's energy."]}}